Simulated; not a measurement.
{"formula": "RaNbF6", "space_group": "C2/m", "property": "refractive index and optical absorption", "method": {"name": "r²SCAN by independent particles, moved to HSE06's gap, without excitons, local fields, phonons or spin–orbit coupling", "program": "dft", "known_error": "We have no test on magnets, and in our tests on 54 other crystals with direct gaps over 1.2 eV, it missed the refractive index measured below the gap by 3% on average."}, "notes": ["Spin–orbit coupling, which is left out, may change the gap and this spectrum.", "The onsets share the error of HSE06's gap. In our one test on a magnet of a 4d or 5d metal HSE06's gap was about 2 eV wider than the measured one, and in 44 magnetic insulators of 3d metals it missed by 0.7 eV on average.", "Coordinates of k are in the reciprocal axes of the conventional cell.", "The remaining notes are on the crystal's structure and ground state.", "Nearly all the compounds of Ra from which the hull is built are copies of like elements' compounds, so a missing competing phase is likelier than usual.", "r²SCAN can choose the wrong magnetic order, or give one to a crystal that really has none."], "caution": "Some of these results are doubtful; see the notes after them.", "structure": {"cell": {"a": 6.818, "b": 7.777, "c": 4.926, "beta": 100.96}, "sites": [["Ra", "2a", 0, 0, 0], ["Nb", "2d", 0, 0.5, 0.5], ["F", "4i", 0.2182, 0, 0.5647], ["F", "8j", 0.1023, 0.3198, 0.7721]], "relaxed_in": "r²SCAN", "starting_structure": "a guess, made by putting other elements into another crystal's structure, with its cell estimated from like compounds, by learned potentials and a fit to DFT's volumes"}, "values": {"refractive_index_at_long_wavelengths": 1.57, "electronic_permittivity": 2.47, "refractive_index_at_589_nm": 1.58, "refractive_index_at_589_nm_by_polarisation": {"at 36° from c": 1.57, "along b": 1.58, "at 47° from a": 1.6}, "birefringence_at_long_wavelengths": 0.031, "birefringence_at_589_nm": 0.031, "abbe_number": null, "onset_of_direct_absorption_at_1_per_μm_eV": 6.51, "onset_above_band_gap_eV": 4.23, "onset_of_direct_absorption_at_10_per_μm_eV": 7.91, "direct_absorption_at_589_nm_per_μm": 0, "efficiency_of_an_ideal_solar_cell_0.5_μm_thick_by_direct_absorption_percent": 1.0}, "ground_state": {"method": "r²SCAN", "program": "dft", "energy_above_hull_meV_per_atom": 0, "magnetic_order": "ferromagnetic", "kind_of_order_is_decided_in_this_method": false}, "notes_on_the_results": {"notes": ["Every transition is moved up by 1.52 eV, which makes the least direct gap 2.30 eV, as in HSE06. The band gap in HSE06 is 2.28 eV, and without phonons nothing is absorbed between the two.", "The transition across r²SCAN's least direct gap, at the zone-boundary point k = (0.5, 0.5, −0.5), is forbidden or nearly so: its Kane energy 2|p|²/m is under 0.01 eV. No transition at that point up to 3.0 eV higher has a mean Kane energy of 1 eV.", "Direct absorption that is under 1 per μm, but can still matter in a thick piece, begins at the least direct gap of 2.30 eV.", "Some polarisation reaches 1 per μm at 5.75 eV, but from 5.85 to 6.19 eV none does, and only at 7.65 eV do they all. The first polarisation lies nearly perpendicular to the bc plane and the last along b, 90° apart. In between, the strongest absorption falls back to 0.82 per μm, at 6.29 eV.", "Up to 9 eV, the mean ε₂, smoothed by 0.1 eV, has a peak of 2.4 at 8.8 eV.", "The mean index doesn't rise from 656 nm to 486, where it is 1.58 and 1.58, so it has no Abbe number.", "Sunlight (AM1.5G) offers 9.2 mA/cm² above the band gap of 2.28 eV, of which a film 500 nm thick on a mirror, with no reflection at its front, absorbs 0.6. With only the radiative loss of a perfect absorber with that gap, a film's efficiency would be 1.0%. That is as uncertain as the absorption near the edge.", "The shift exceeds the gap that it corrects, so the strength of the absorption near the edge is uncertain. Where that absorption is strong, the index is uncertain too, even at long wavelengths. In a magnet one shift for all transitions is crude, and those within an ion's own shell, which colour many such crystals, are missing.", "A weaker band lies below the main absorption, and the onset at 1 per μm may be either's.", "The remaining notes are on the crystal's structure and ground state.", "The magnetic order is undecided, since the lowest states are too close to rank with confidence.", "The gap depends on the order: in r²SCAN and on the same k-points, another state, with opposed spins and no net moment, has a gap that is 0.07 eV wider.", "Without a U, the gap in r²SCAN of a compound with moments on an open d shell can be several times too narrow."]}, "run_times": {"this_property": ["HSE06 single point with band energies (8 atoms, 54 k-points, bands at 6 k-points, spin-polarised): 34 s on 16 vCPUs (Intel Xeon).", "r²SCAN single point with independent-particle optics, 2 runs (8 atoms, 320 k-points, spin-polarised): 18 s (1 k-point for the optics, 22 empty bands) and 2.4 min (37 empty bands, k·p interpolation between the k-points) on 16 vCPUs (Intel Xeon).", "Together these used 52 vCPU-minutes."]}}